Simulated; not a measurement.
{"formula": "TiTa2S6", "space_group": "C2/m", "property": "plasma frequency and Fermi velocity", "method": {"name": "r²SCAN+rVV10", "program": "The DFT code and BoltzTraP2 26.3.1", "known_error": "In our tests on 28 metals, its plasma frequencies missed the measured ones by 13% in the median and were mostly too high, most of all in the magnets Fe and FeSn, at 1.7 and 2.6 times the measured."}, "notes": ["BoltzTraP2 interpolated the bands from 352 irreducible k-points. The sums over the Fermi surface are at 300 K, without spin–orbit coupling. The plasma frequency is Drude's, unscreened. All electrons are taken to have one mean free path λ, which isn't calculated. Correlations that make electrons heavier are left out."], "values": {"plasma_frequency_eV": 3.99, "rms_fermi_velocity_1e5_m_per_s": 5.5, "resistivity_times_mean_free_path_1e-16_ohm_m2": 17.5, "lowest_plasma_frequency_eV": 1.36, "highest_plasma_frequency_eV": 4.98, "resistivity_times_mean_free_path_along_best_axis_1e-16_ohm_m2": 11.0, "resistivity_times_mean_free_path_along_worst_axis_1e-16_ohm_m2": 136}, "structure": {"cell": {"a": 15.539, "b": 3.375, "c": 7.171, "beta": 108.05}, "sites": [["Ti", "2a", 0, 0, 0], ["Ta", "4i", 0.3362, 0, 0.6692], ["S", "4i", 0.1647, 0, 0.0831], ["S", "4i", 0.168, 0, 0.5848], ["S", "4i", 0.4995, 0, 0.7548]], "relaxed_in": "r²SCAN+rVV10", "starting_structure": "a calculated one from the Alexandria database"}, "ground_state": {"method": "r²SCAN+rVV10", "program": "dft", "energy_above_hull_meV_per_atom": 15, "magnetic_order": "none"}, "notes_on_the_results": {"notes": ["The plasma frequency is 4.98 eV along b, 4.58 at 24° from [101] and 1.36 at 18° from [10−1], with a root mean square of 3.99. On their own k-mesh, these sums have 0.40 states per eV and atom at the Fermi level.", "The resistivity times λ is 11.0 × 10⁻¹⁶ Ω m² along b, 13.6 at 24° from [101] and 136 at 18° from [10−1], with a harmonic mean of 17.5."]}, "run_times": {"this_property": ["r²SCAN+rVV10 single point with band energies, 3 runs (9 atoms, 288 k-points): from 8 s (bands at 352 k-points) to 10 s (bands at 320 k-points) on 16 vCPUs (AMD EPYC), summing to 27 s.", "BoltzTraP2, band interpolation and Boltzmann transport, 2 runs (9 atoms, 4 bands): 4 s (128 irreducible k-points) and 4 s (352 irreducible k-points) on 4 vCPUs (AMD EPYC).", "Together these used 7.7 vCPU-minutes."]}}